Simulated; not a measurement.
{"formula": "Sr4CaAu2O8", "space_group": "I4/mmm", "property": "Mössbauer parameters", "of": {"nucleus": "197Au"}, "method": {"name": "r²SCAN", "program": "dft", "known_error": "Those of linear gold(I) were 11 to 38% too small, and those of square-planar gold(III) up to 1.9 mm/s off, most of all where the measured one is near zero."}, "notes": ["Spin–orbit coupling is left out, which can move the gradients at and beside Au. In our tests it moved some heavy elements' by next to nothing, and Bi's in Bi₂Se₃ by over half.", "The remaining notes are on the crystal's structure and ground state.", "In our tests on compounds of Rh, Ir, Pd, Pt or Au with oxygen or a halogen, the gap in r²SCAN was typically 30 to 50% narrower than HSE06's, which may itself be too wide."], "structure": {"cell": {"a": 8.222, "c": 6.491}, "sites": [["Sr", "8h", 0.2765, 0.2765, 0], ["Ca", "2a", 0, 0, 0], ["Au", "4d", 0, 0.5, 0.25], ["O", "16n", 0, 0.2533, 0.2351]], "relaxed_in": "r²SCAN", "starting_structure": "a calculated one, made by putting other elements into a structure from the Materials Project or the Crystallography Open Database and relaxing it with the learned potential PET-OMat"}, "values": {"sites": {"Au": {"isomer_shift_mm_per_s": null, "quadrupole_splitting_mm_per_s": 1.96, "Vzz_1e21_V_per_m2": 18.5, "asymmetry": 0, "Vzz_axis": "along c"}}}, "ground_state": {"method": "r²SCAN", "program": "dft", "energy_above_hull_meV_per_atom": 42, "magnetic_order": "none"}, "notes_on_the_results": {"notes": ["The parameters are for atoms at rest. Velocities are for the γ ray of 77.3 keV. The splitting has the sign of eQVzz, for the ground level's tabulated quadrupole moment Q of +547 mb (Stone, IAEA, INDC(NDS)-0833, 2021).", "At Au the isomer shift comes out as +1.92 mm/s.", "By Löwdin's projections in the DFT code, Au's d orbitals hold 9.04 electrons, and dxy + dx²−y² − (dxz + dyz)/2 − dz² is −0.60, with z along the axis of Vzz. These counts move charge from anions to cations, so they compare only between sites with like neighbours, and to about 0.03 electron. A positive imbalance makes Vzz more positive, but uneven p orbitals, which aren't counted, often outweigh it.", "The isomer shift is against a source in Pt, from the density at the nucleus by a straight line that is fitted to the measured shifts of 12 sites. It misses those by nearly a fifth of their range, so the shift isn't given as a value."]}, "run_times": {"this_property": ["r²SCAN single point with electric field gradients (15 atoms, 192 k-points): 12 s on 4 vCPUs (Intel Xeon).", "r²SCAN single point (15 atoms, 192 k-points): 17 s on 4 vCPUs (AMD EPYC).", "Together these used 1.9 vCPU-minutes."]}}